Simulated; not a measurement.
{"material": "amorphous Mo₅₅Ni₃₄Co₁₁", "nominal_atomic_percent": {"Co": 11.0, "Mo": 55.0, "Ni": 34.0}, "how_its_cells_were_made": "The learned potential PET-OMat-S 1.0 cooled 6 melts of about 100 atoms (starting temperature 1900 to 2300 K) at 15 to 150 K/ps, with its pressure corrected to DFT's, to 45% of their starting temperature, and then to 300 K in a few ps. VASP, in r²SCAN at one k-point, with collinear spin from a ferromagnetic start, then relaxed each glass's atoms and volume at 0 K. So fast a quench leaves more disorder than a real glass has, and the composition may really crystallise or unmix.", "cell": "Number 1 of 6. One cell's values scatter about the glass's.", "atoms_in_the_cell": {"Co": 10, "Mo": 53, "Ni": 33}, "structure": {"method": "A learned potential's quench, relaxed in r²SCAN by VASP.", "cubic_cell_side_angstrom": 10.901, "positions_angstrom": {"Co": [[6.86, 4.87, 8.5], [7.72, 7.28, 4.37], [5.75, 4.79, 1.41], [9.09, 5.83, 8.71], [2.6, 4.82, 8.71], [9.16, 5.31, 4.81], [9.95, 10.7, 8.09], [10.24, 1.18, 10.2], [9.18, 7.41, 10.51], [1.51, 7.46, 4.98]], "Mo": [[8.85, 9.94, 10.31], [7.06, 4.79, 3.92], [8.75, 4.03, 6.79], [7.02, 10.81, 1.98], [5.17, 0.86, 3.91], [2.02, 3.26, 4.51], [3.26, 2.17, 9.25], [5.98, 6.82, 2.4], [7.98, 1.6, 0.47], [4.76, 1.09, 0.62], [2.99, 10.58, 2.62], [1.0, 3.4, 9.97], [8.75, 2.19, 3.31], [8.67, 1.21, 6.4], [6.95, 7.71, 9.1], [3.35, 8.11, 3.39], [0.61, 9.46, 3.37], [0.6, 5.16, 5.28], [3.8, 3.61, 0.57], [3.17, 10.85, 7.29], [10.37, 8.43, 1.3], [0.59, 0.56, 6.15], [5.49, 1.08, 8.75], [5.1, 9.32, 7.97], [0.96, 6.64, 2.59], [4.72, 7.93, 10.56], [10.39, 5.2, 0.46], [8.93, 3.57, 9.61], [7.41, 5.8, 10.78], [5.23, 6.83, 5.02], [2.27, 8.37, 0.81], [0.4, 6.77, 9.17], [5.0, 6.56, 7.66], [6.03, 9.07, 3.59], [6.14, 2.59, 2.26], [1.73, 4.04, 1.97], [4.72, 5.54, 10.05], [8.75, 9.2, 3.3], [6.29, 10.22, 10.35], [0.89, 10.55, 0.77], [1.88, 2.78, 7.02], [0.79, 1.47, 3.02], [1.33, 0.44, 8.88], [3.44, 4.99, 6.2], [9.24, 9.31, 5.96], [8.29, 3.98, 1.46], [4.64, 4.03, 3.86], [2.76, 8.24, 8.85], [8.89, 6.44, 2.3], [2.05, 5.88, 10.88], [7.72, 6.6, 6.66], [0.75, 8.88, 7.09], [4.45, 2.39, 6.22]], "Ni": [[1.73, 6.44, 7.17], [10.42, 2.75, 5.24], [9.63, 0.23, 1.8], [0.14, 4.61, 7.81], [10.23, 6.73, 6.7], [4.78, 3.85, 8.19], [6.22, 3.23, 10.34], [3.37, 10.4, 10.21], [6.79, 2.66, 7.44], [7.57, 10.04, 7.93], [2.82, 1.0, 4.87], [7.51, 0.11, 4.57], [6.71, 8.83, 6.03], [6.0, 4.56, 6.16], [10.44, 2.24, 7.94], [2.82, 5.69, 3.92], [10.15, 7.41, 4.4], [9.31, 8.31, 8.28], [6.03, 0.42, 6.4], [8.08, 1.25, 8.91], [2.19, 9.73, 5.16], [3.39, 2.13, 2.66], [10.42, 4.17, 3.08], [9.88, 0.29, 4.3], [0.28, 9.14, 9.71], [3.7, 6.09, 1.78], [4.83, 9.45, 1.49], [7.31, 8.35, 0.98], [6.78, 2.47, 4.99], [10.48, 2.59, 1.13], [2.07, 1.66, 0.64], [4.52, 9.76, 5.32], [3.33, 8.02, 6.39]]}}, "density": {"method": "The volume that VASP's r²SCAN gave after the learned potential's quench.", "known_error": "Against 31 measured amorphous metals it was 3% high on average, and its root-mean-square error in a change was 9%.", "g_per_cm3": 9.76}}